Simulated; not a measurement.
{"formula": "LaIr2As2", "space_group": "P4/nmm", "property": "core-level shift in X-ray photoemission", "of": {"line": "Ir 4f", "reference": "iridium, in space group 225"}, "method": {"name": "r²SCAN without spin–orbit coupling, with a core electron lifted to the Fermi level on one atom in a supercell of 40 atoms, and the valence electrons relaxed (ΔSCF). Our own script subtracts the reference crystal's result", "program": "VASP 6.6.1", "known_error": "In our tests on 43 lines of metals it missed the measured shifts by 0.3 eV on average, and Pd's and Pt's in intermetallics were about 0.6 too high."}, "notes": ["The sites of Ir are numbered as the structure lists them, and a value without a site is the mean over its atoms.", "A positive shift is a higher binding energy than the reference's. The initial-state part is from the level's depth in the ground state, and the screening part is positive where the hole is screened less well than in the reference. Satellites, vibrations and surfaces are left out.", "The level's depth is from the crystal's own cell, and the screening part from two runs of the supercell with the same settings, with the hole and without. There the hole's atom is a species of its own, and the others may have softer PAW files.", "The reference was calculated at its measured structure."], "structure": {"origin_choice": 2, "cell": {"a": 4.318, "c": 10.017}, "sites": [["La", "2c", 0.25, 0.25, 0.2544], ["Ir", "2a", 0.75, 0.25, 0], ["Ir", "2c", 0.25, 0.25, 0.616], ["As", "2b", 0.75, 0.25, 0.5], ["As", "2c", 0.25, 0.25, 0.8615]], "relaxed_in": "r²SCAN", "starting_structure": "a calculated one from the Materials Project"}, "values": {"binding_energy_from_the_fermi_level_eV": 60.23, "binding_energy_shift_eV": -0.57, "initial_state_part_eV": -0.74, "screening_part_eV": 0.17, "binding_energy_from_the_fermi_level_by_site_eV": {"Ir1": 60.21, "Ir2": 60.26}, "binding_energy_shift_by_site_eV": {"Ir1": -0.59, "Ir2": -0.54}, "initial_state_part_by_site_eV": {"Ir1": -0.6, "Ir2": -0.87}, "screening_part_by_site_eV": {"Ir1": 0.0, "Ir2": 0.34}, "counted_from": "the Fermi level", "reference_counted_from": "the Fermi level"}, "ground_state": {"method": "r²SCAN", "program": "our DFT code", "energy_above_hull_meV_per_atom": 9, "magnetic_order": "none"}, "run_times": {"this_property": ["VASP, r²SCAN ground state with its core levels, 2 runs: 13 s (1 atom, 24×24×24 k-mesh) and 4.1 min (10 atoms, 486 k-points) on 16 vCPUs (AMD EPYC).", "VASP, r²SCAN ΔSCF core-level binding energy from a ground state and a core-hole run, 3 runs: from 4.0 min (27 atoms, 4×4×4 k-mesh) to 9.7 min (40 atoms, 36 k-points) on 16 vCPUs, summing to 23 min.", "Together these used 7.3 vCPU-hours.", "Its runs, timed or not, include those on its reference."]}}